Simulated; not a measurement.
{"material": "amorphous Hf₇₂La₁₇Ti₁₁ oxide", "family": "amorphous high-κ oxides", "design": {"base": "Hf", "second": "Ti", "second_percent": 11, "third": "La", "third_percent": 17, "fourth": null, "fourth_percent": 0, "nitrogen": 0}, "nominal_atomic_percent": {"Hf": 24.7, "La": 5.83, "O": 65.69, "Ti": 3.77}, "method": "One cell of this glass, which learned potentials quenched from the melt and DFT then relaxed. One cell's values scatter about the glass's. Springs kept the hot anions from pairing. So fast a quench leaves more disorder than a real glass has, and the composition may really crystallise or unmix. VASP then calculated the cells in r²SCAN+rVV10 at one k-point, without spin. A cell counts as relaxed if no force is over 0.15 eV/Å. A learned potential proposes how the ions follow a strain or a field, and directions in which it slides are pinned. That can leave one cell's modulus a fifth too high. The moduli are Voigt's averages, an upper bound. Neighbours are counted within 1.32 times the cation's usual distance to its three nearest anions, and their means are over the cations. The mean bond length averages each kind of bond's median. The formation energy is from the elements' crystals and molecules, whose runs had their own cutoff and k-meshes, with no correction. The electrons' responses are plain r²SCAN's. The spectrum is of independent electrons on a finer mesh, with the empty bands raised by HSE06's shift. Tauc's line is fitted where α is 30,000 to 200,000 per cm, and no gap is given where it ends well below the cells' lowest transitions. The index is at 633 nm, from ε∞ in a finite field, with that spectrum's dispersion.", "check_against_measurements": {"summary": "Against measurements on dense films and bulk glasses of oxides and oxynitrides, this method's mean error, and its root-mean-square error in a change, were: density 1% low and 5% (45 cases); Young's modulus 18% low and 21% (29 cases); index 1% high and 3% (34 cases); dielectric constant κ 3% low and 37% (76 cases); Tauc gap 13% low and 23% (31 cases, and 1 with no value). Over amorphous materials of all sorts, they were 1% high and 2% for 50 bond lengths, and 1% high and 13% for 53 coordination numbers. No formation energy or thermal conductivity was compared.", "properties": {"density": {"bar": "met", "least_change_taken_as_resolved": "12%"}, "Young's modulus": {"bar": "missed, with an error in a change of 21% (23% among films), against a bar of 11% and 64% for predicting no change", "least_change_taken_as_resolved": "26%"}, "refractive index": {"bar": "missed, with an error in a change of 4.1% among films, against a bar of 3.5% and 19% for predicting no change", "least_change_taken_as_resolved": "7%"}, "dielectric constant κ": {"bar": "missed, with an error in a change of 37% (45% among films), against a bar of 15% and 90% for predicting no change", "least_change_taken_as_resolved": "57%"}, "Tauc gap": {"bar": "missed, with an error in a change of 23%, against a bar of 9% and 39% for predicting no change", "least_change_taken_as_resolved": "26%"}, "mean bond length": {"bar": "missed, with an error in a change of 2.7% among films, against a bar of 2% and 22% for predicting no change", "least_change_taken_as_resolved": "4%"}, "mean coordination number": {"bar": "missed, with an error in a change of 13% (15% among films), against a bar of 10% and 69% for predicting no change", "least_change_taken_as_resolved": "17%"}}}, "atoms_in_the_cell": {"Hf": 25, "La": 6, "O": 67, "Ti": 4}, "density_g_per_cm3": 8.304, "youngs_modulus_gpa": 120.554, "mean_coordination": 6.4, "mean_bond_length_angstrom": 2.165, "formation_energy_ev_per_atom": -3.713, "bulk_modulus_gpa": 109.997, "shear_modulus_gpa": 45.757, "failures": [], "structure_from_the_learned_potential": {"cubic_cell_side_angstrom": 10.977, "positions_angstrom": {"Hf": [[0.918, 7.557, 5.324], [7.75, 7.079, 10.308], [6.311, 1.103, 7.076], [7.07, 4.057, 8.518], [9.569, 9.944, 9.309], [2.978, 6.895, 1.885], [9.703, 6.312, 8.063], [4.49, 6.959, 9.397], [3.539, 1.957, 0.565], [9.214, 2.175, 2.839], [0.969, 9.673, 0.533], [1.362, 5.095, 10.019], [0.119, 10.419, 3.904], [9.018, 4.138, 0.075], [10.851, 4.341, 5.732], [8.661, 7.372, 4.642], [7.245, 10.876, 3.939], [1.871, 8.414, 8.294], [3.031, 5.042, 4.567], [0.298, 1.827, 0.279], [7.48, 3.655, 5.238], [8.623, 8.76, 1.842], [6.828, 9.048, 7.833], [4.822, 1.883, 4.204], [6.105, 6.26, 6.382]], "La": [[2.151, 1.516, 6.879], [4.027, 8.985, 4.919], [6.98, 1.178, 0.134], [10.88, 5.492, 2.425], [5.189, 9.074, 1.156], [5.966, 4.954, 1.907]], "O": [[10.334, 0.002, 10.851], [5.31, 2.848, 0.728], [7.235, 10.258, 1.636], [7.667, 10.682, 9.082], [2.557, 8.81, 1.299], [9.11, 4.846, 6.776], [3.509, 8.873, 9.66], [4.702, 0.185, 0.039], [6.187, 4.263, 6.671], [8.585, 3.012, 9.425], [4.455, 6.213, 5.294], [2.537, 8.056, 6.458], [10.326, 6.167, 4.844], [1.821, 6.596, 3.609], [9.54, 6.002, 10.113], [2.511, 6.585, 9.061], [6.776, 1.656, 5.105], [7.967, 2.462, 7.129], [4.502, 1.268, 6.147], [0.229, 2.217, 9.292], [7.679, 8.904, 3.745], [2.373, 10.417, 8.018], [5.253, 10.553, 8.181], [0.035, 4.051, 0.276], [7.339, 5.729, 4.714], [10.238, 8.799, 4.921], [7.478, 7.779, 6.257], [9.265, 7.074, 2.695], [6.161, 8.226, 9.772], [1.39, 6.274, 0.722], [3.402, 1.595, 9.301], [5.086, 5.066, 8.89], [9.005, 8.621, 10.907], [0.482, 8.904, 9.713], [3.127, 2.993, 4.644], [7.355, 1.579, 2.621], [1.837, 2.749, 1.416], [2.926, 3.871, 10.297], [4.429, 7.912, 2.985], [7.103, 7.393, 1.224], [3.697, 5.091, 2.624], [9.333, 3.388, 4.483], [5.234, 10.802, 3.789], [5.807, 2.447, 8.741], [9.251, 0.415, 4.053], [7.177, 4.982, 10.672], [1.905, 0.43, 0.248], [10.667, 9.48, 2.132], [8.675, 4.242, 2.046], [1.554, 5.456, 5.891], [7.463, 6.075, 8.321], [3.115, 3.572, 7.43], [8.672, 8.24, 8.508], [6.947, 10.348, 6.221], [3.546, 1.499, 2.623], [9.252, 2.14, 0.757], [1.409, 0.915, 4.596], [0.245, 5.045, 8.369], [5.193, 7.751, 7.483], [0.877, 3.807, 3.857], [10.037, 0.3, 7.853], [4.456, 6.687, 0.422], [0.123, 1.298, 2.479], [1.73, 9.229, 4.331], [10.966, 2.581, 6.671], [5.86, 3.619, 3.895], [0.127, 7.62, 7.315]], "Ti": [[4.054, 3.418, 8.844], [3.831, 10.708, 9.26], [1.806, 2.219, 3.268], [9.853, 2.064, 8.043]]}}, "structure_relaxed_by_dft": {"cubic_cell_side_angstrom": 10.946, "positions_angstrom": {"Hf": [[0.935, 7.553, 5.3], [7.735, 7.051, 10.279], [6.29, 1.08, 7.084], [7.032, 4.035, 8.506], [9.556, 9.903, 9.285], [2.945, 6.843, 1.834], [9.589, 6.329, 7.954], [4.454, 6.936, 9.352], [3.513, 1.984, 0.586], [9.175, 2.147, 2.852], [0.979, 9.651, 0.531], [1.271, 5.086, 9.897], [0.131, 10.393, 3.9], [8.976, 4.118, 0.065], [10.871, 4.375, 5.843], [8.648, 7.34, 4.614], [7.227, 10.822, 3.977], [1.841, 8.401, 8.266], [3.021, 5.019, 4.547], [0.287, 1.83, 0.282], [7.519, 3.644, 5.248], [8.624, 8.738, 1.84], [6.808, 9.011, 7.811], [4.847, 1.881, 4.196], [6.109, 6.231, 6.344]], "La": [[2.123, 1.502, 6.894], [4.064, 8.926, 4.89], [6.941, 1.197, 0.15], [10.867, 5.394, 2.458], [5.181, 9.041, 1.152], [5.996, 5.031, 1.982]], "O": [[10.302, 0.012, 10.808], [5.289, 2.866, 0.711], [7.247, 10.231, 1.602], [7.658, 10.677, 8.984], [2.567, 8.777, 1.28], [8.973, 4.801, 6.724], [3.5, 8.834, 9.622], [4.666, 0.2, 0.058], [6.181, 4.247, 6.647], [8.523, 2.956, 9.428], [4.454, 6.217, 5.257], [2.534, 8.095, 6.438], [10.294, 6.15, 4.922], [1.803, 6.578, 3.571], [9.539, 5.955, 9.993], [2.468, 6.559, 9.008], [6.781, 1.645, 5.128], [7.953, 2.424, 7.131], [4.494, 1.244, 6.139], [0.227, 2.228, 9.255], [7.634, 8.85, 3.726], [2.336, 10.411, 8.045], [5.227, 10.513, 8.183], [0.021, 4.028, 0.24], [7.315, 5.719, 4.659], [10.21, 8.79, 4.897], [7.538, 7.724, 6.277], [9.325, 7.055, 2.69], [6.147, 8.19, 9.749], [1.359, 6.226, 0.675], [3.383, 1.612, 9.284], [5.053, 5.048, 8.854], [9.003, 8.576, 10.875], [0.47, 8.874, 9.696], [3.171, 2.985, 4.652], [7.304, 1.573, 2.654], [1.809, 2.783, 1.452], [2.832, 3.888, 10.251], [4.429, 7.84, 2.944], [7.116, 7.349, 1.243], [3.691, 5.067, 2.609], [9.363, 3.388, 4.461], [5.221, 10.761, 3.761], [5.767, 2.44, 8.7], [9.221, 0.395, 4.049], [7.16, 4.981, 10.639], [1.902, 0.453, 0.266], [10.645, 9.485, 2.116], [8.646, 4.228, 2.038], [1.603, 5.526, 5.895], [7.403, 6.067, 8.298], [3.049, 3.584, 7.42], [8.638, 8.213, 8.501], [6.868, 10.272, 6.165], [3.537, 1.516, 2.625], [9.215, 2.129, 0.78], [1.418, 0.918, 4.618], [0.19, 5.007, 8.14], [5.19, 7.727, 7.44], [0.965, 3.84, 3.959], [10.077, 0.257, 7.815], [4.442, 6.66, 0.397], [0.133, 1.316, 2.498], [1.744, 9.202, 4.279], [10.903, 2.54, 6.642], [5.881, 3.617, 3.902], [0.11, 7.643, 7.296]], "Ti": [[4.001, 3.421, 8.831], [3.806, 10.68, 9.256], [1.825, 2.228, 3.298], [9.81, 2.013, 8.009]]}}, "run_times": ["melt and quench on the learned potential PET-MAD-S 1.6 (with VASP's single points, to correct its pressure), 6 runs (99 to 102 atoms): 8,502 to 9,696 s each on 4 vCPUs (AMD EPYC, Intel Xeon).", "r²SCAN+rVV10 relaxation in VASP, 6 runs (99 to 102 atoms): 518 to 4,001 s each on 16 vCPUs (AMD EPYC, Intel Xeon).", "r²SCAN response to a field in VASP, 4 runs (99 to 102 atoms): 2,519 to 3,732 s each on 16 vCPUs (AMD EPYC).", "r²SCAN+rVV10 force constants in VASP, 4 runs (99 to 102 atoms): 1,084 to 4,147 s each on 16 vCPUs (AMD EPYC).", "r²SCAN+rVV10 elastic constants in VASP, 6 runs (99 to 102 atoms): 1,278 to 4,815 s each on 16 vCPUs (AMD EPYC, Intel Xeon).", "HSE06 levels in VASP, 4 runs (99 to 102 atoms): 398 to 451 s each on 16 vCPUs (AMD EPYC, Intel Xeon).", "r²SCAN optical spectrum in VASP, 4 runs (99 to 102 atoms): 704 to 1,319 s each on 16 vCPUs (AMD EPYC, Intel Xeon)."]}